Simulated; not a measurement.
{"formula": "K3FeCl5", "space_group": "I422", "property": "magnetic ground state among collinear orders", "method": {"name": "r²SCAN+U+rVV10 (U = 2.5 eV on Fe)", "program": "dft", "known_error": "On oxides and halides with a U in our tests, it told rightly whether a magnet has a net moment or is an antiferromagnet in 158 of 184, missed measured ordered moments by 0.3 μB on average, and gave an order to 10 of 11 that really have none. Its competing phases and elements may have used any of our builds. Put on one zero, their energies agreed within 0.13 meV per atom in nine of ten, but about one magnetic run in fifty ended in another state."}, "notes": ["The moments are spins alone, and a site's is that within a sphere whose radius is about 0.4 of its atom's shortest bond.", "A label such as Cl2 counts that element's sites, in the structure's order.", "In our tests on five chlorides and bromides, the gap in r²SCAN with a U was up to 1.5 eV too narrow.", "With a U, an order of the d orbitals can distort a crystal far more than it really does."], "caution": "Some of these results are doubtful; see the notes after them.", "values": {"magnetic_order": "antiferromagnetic", "kind_of_order_is_decided_in_this_method": false, "net_moment_μB_per_formula_unit": 0.0, "site_moments_μB": {"Fe": [3.48, -3.48], "Cl2": [0.04, -0.04]}, "list_of_orders": [{"order": "the ground state's order (spins opposed in all of the Fe–Fe pairs at 5.85 Å and all at 7.10 Å)", "energy_meV_per_magnetic_atom": -0.2}, {"order": "spins opposed in half of the Fe–Fe pairs at 5.85 Å and all at 7.10 Å", "energy_meV_per_magnetic_atom": -0.1}, {"order": "spins opposed in none of the Fe–Fe pairs at 5.85 Å and all at 7.10 Å", "energy_meV_per_magnetic_atom": -0.1}, {"order": "spins opposed in half of the Fe–Fe pairs at 5.85 Å and half at 7.10 Å", "energy_meV_per_magnetic_atom": -0.1}, {"order": "parallel spins", "energy_meV_per_magnetic_atom": 0}]}, "structure": {"cell": {"a": 8.268, "c": 14.194}, "sites": [["K", "2a", 0, 0, 0], ["K", "2b", 0, 0, 0.5], ["K", "8j", 0.1583, 0.6583, 0.25], ["Fe", "4c", 0, 0.5, 0], ["Cl", "4e", 0, 0, 0.266], ["Cl", "16k", 0.1429, 0.337, 0.1016]], "relaxed_in": "r²SCAN+U+rVV10 (U = 2.5 eV on Fe)", "starting_structure": "a calculated one from the Alexandria database"}, "ground_state": {"method": "r²SCAN+U+rVV10", "program": "dft", "energy_above_hull_meV_per_atom": 31}, "notes_on_the_results": {"notes": ["By their coarse meshes of k-points, the list's energies can be several meV off.", "The lowest orders that were compared lie within 1 meV per magnetic atom of each other, so in this method the crystal would order only below about 10 K, if at all, unless other pairs of spins couple more strongly.", "The crystal's relaxation began in space group I4/mcm with 18 atoms in the primitive cell, and didn't keep that symmetry.", "The magnetic order is undecided, since the lowest states are too close to rank with confidence. One of them has a net moment of 4.0 μB per formula unit, and the values are for another. Spins are opposed in all of the Fe–Fe pairs at 5.85 Å and in all at 7.10 Å. The spins form alternating (101) layers, 3.6 Å apart.", "This is the lowest state found from eight collinear starts. The list's distances and energies, per Fe, are from rougher runs with fewer k-points, on the structure relaxed from parallel spins. With the full k-points, and relaxed only where that promised a gain, this state lies 0.2 meV per Fe below parallel spins. Relaxing this order promised next to no gain, so its structure is the one to which the parallel start relaxed. The list leaves out further states, from 0.0 up.", "The electrons with a U may settle in several states, and this is the lowest that a search found in this cell. The orbitals with a U have less symmetry than the starting structure, and the atoms were free to follow. A run that starts from free atoms' orbitals, with high parallel spins, ends instead in another insulating state. That lies 6 meV per atom above the lowest state that a search of the orbitals finds, with both on a starting guess that a learned potential had relaxed and DFT hadn't."]}}